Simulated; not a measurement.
{"series": "The resistance that guests add to the Σ5 (310)[001] symmetric tilt boundary of RuAl (CsCl type)", "what_changes": "the guest", "about": "These values are gathered from the members' own records, and the series may have further members that aren't given here. A pair of members is compared in the methods that have both. The methods disagree on it if two put it in opposite orders, each by more than any stated margin, and it's otherwise too close to tell if one is within that margin. Signs are counted likewise. A percentage is null where the mean size is within the margin. Agreement between methods doesn't show that they're right.", "quantities": [{"quantity": "the added specific resistance at 1.18 guests per nm², in fΩ m²", "methods_and_checks": [{"for": ["Ag in place of Al", "Ag in place of Ru", "Al in place of Ru", "B as an interstitial", "C as an interstitial", "Cl in place of Al", "Cl in place of Ru", "Cu in place of Al", "Cu in place of Ru", "F as an interstitial", "H as an interstitial", "Mg in place of Al", "Mg in place of Ru", "Mo in place of Al", "Mo in place of Ru", "N as an interstitial", "Ni in place of Ru", "O as an interstitial", "P in place of Al", "P in place of Ru", "Ru in place of Al", "S in place of Al", "S in place of Ru", "Si in place of Al", "Si in place of Ru", "Sn in place of Al", "Sn in place of Ru", "Ta in place of Al", "Ta in place of Ru", "Ti in place of Al", "Ti in place of Ru", "W in place of Al", "W in place of Ru", "Zn in place of Al", "Zn in place of Ru"], "about": "Landauer transmission from plane-wave DFT, in r²SCAN, PBEsol and LAK (the meta-GGA of Lebeda, Aschebrock and Kümmel), across one flat, ordered boundary that r²SCAN relaxed from potentials' proposals. The resistance leaves out the perfect crystals' ballistic one. We found no usable measurement of what a known amount of an impurity adds to a boundary's resistance. On elemental metals' clean boundaries this method missed its lab check, as in earlier studies, since real polycrystals resisted up to several times as much. The guests are an ordered array, relaxed from the lowest site that a dilute search found."}, {"for": ["Co in place of Al", "Co in place of Ru", "Mn in place of Al", "Mn in place of Ru", "Ni in place of Al"], "about": "The resistance leaves out the perfect crystals' ballistic one. We found no usable measurement of what a known amount of an impurity adds to a boundary's resistance. On elemental metals' clean boundaries this method missed its lab check, as in earlier studies, since real polycrystals resisted up to several times as much. The guests are an ordered array, relaxed from the lowest site that a dilute search found."}], "members": [{"member": "Ag in place of Al", "note": "The clean boundary has 2.39 fΩ m² in r²SCAN. In r²SCAN and PBEsol and LAK this cell or the clean one lacks the second, refined self-consistent run, so their difference is less sure. In the transmission's longer slab r²SCAN leaves a force of 0.11 eV/Å on a relaxed atom.", "r²SCAN": 0.1, "PBEsol": 0.06, "LAK": 0.14}, {"member": "Ag in place of Ru", "note": "The clean boundary has 2.39 fΩ m² in r²SCAN. In r²SCAN the guest hardly binds to this boundary, if at all, so it wouldn't gather there. Its site lies 0.4 Å from the plane. In r²SCAN and PBEsol and LAK this cell or the clean one lacks the second, refined self-consistent run, so their difference is less sure. In the transmission's longer slab r²SCAN leaves a force of 0.11 eV/Å on a relaxed atom.", "r²SCAN": -0.26, "PBEsol": -0.24, "LAK": -0.27}, {"member": "Al in place of Ru", "note": "The clean boundary has 2.39 fΩ m² in r²SCAN. In r²SCAN and PBEsol and LAK this cell or the clean one lacks the second, refined self-consistent run, so their difference is less sure. In the transmission's longer slab r²SCAN leaves a force of 0.12 eV/Å on a relaxed atom.", "r²SCAN": -0.12, "PBEsol": -0.11, "LAK": -0.12}, {"member": "B as an interstitial", "note": "The clean boundary has 2.39 fΩ m² in r²SCAN. The values here are those of the lone guest's site. In r²SCAN and PBEsol and LAK this cell or the clean one lacks the second, refined self-consistent run, so their difference is less sure. In the transmission's longer slab r²SCAN leaves a force of 0.11 eV/Å on a relaxed atom.", "r²SCAN": -0.32, "PBEsol": -0.34, "LAK": -0.32}, {"member": "C as an interstitial", "note": "The clean boundary has 2.39 fΩ m² in r²SCAN. In r²SCAN and PBEsol and LAK this cell or the clean one lacks the second, refined self-consistent run, so their difference is less sure. In the transmission's longer slab r²SCAN leaves a force of 0.11 eV/Å on a relaxed atom.", "r²SCAN": -0.27, "PBEsol": -0.3, "LAK": -0.24}, {"member": "Cl in place of Al", "note": "The clean boundary has 2.38 fΩ m² in r²SCAN. In the transmission's longer slab r²SCAN leaves a force of 0.12 eV/Å on a relaxed atom.", "r²SCAN": 0.05, "PBEsol": 0.05, "LAK": 0.05}, {"member": "Cl in place of Ru", "note": "The clean boundary has 2.38 fΩ m² in r²SCAN. In the transmission's longer slab r²SCAN leaves a force of 0.11 eV/Å on a relaxed atom.", "r²SCAN": -0.19, "PBEsol": -0.18, "LAK": -0.2}, {"member": "Co in place of Al", "r²SCAN": 0.14, "PBEsol": 0.0, "LDA": -0.01}, {"member": "Co in place of Ru", "r²SCAN": -0.21, "PBEsol": -0.17, "LDA": -0.19}, {"member": "Cu in place of Al", "note": "The clean boundary has 2.39 fΩ m² in r²SCAN. In r²SCAN and PBEsol and LAK this cell or the clean one lacks the second, refined self-consistent run, so their difference is less sure. In the transmission's longer slab r²SCAN leaves a force of 0.12 eV/Å on a relaxed atom.", "r²SCAN": 0.09, "PBEsol": 0.04, "LAK": 0.15}, {"member": "Cu in place of Ru", "note": "The clean boundary has 2.39 fΩ m² in r²SCAN. In r²SCAN the guest hardly binds to this boundary, if at all, so it wouldn't gather there. Its site lies 0.3 Å from the plane. The methods disagree on whether this site attracts the guest. It was chosen in r²SCAN, and the other methods may bind the guest at another site. In r²SCAN and PBEsol and LAK this cell or the clean one lacks the second, refined self-consistent run, so their difference is less sure. In the transmission's longer slab r²SCAN leaves a force of 0.11 eV/Å on a relaxed atom.", "r²SCAN": -0.24, "PBEsol": -0.22, "LAK": -0.25}, {"member": "F as an interstitial", "note": "The clean boundary has 2.39 fΩ m² in r²SCAN. In r²SCAN and PBEsol and LAK this cell or the clean one lacks the second, refined self-consistent run, so their difference is less sure. In the transmission's longer slab r²SCAN leaves a force of 0.12 eV/Å on a relaxed atom.", "r²SCAN": 0.03, "PBEsol": 0.01, "LAK": 0.05}, {"member": "H as an interstitial", "note": "The clean boundary has 2.38 fΩ m² in r²SCAN. In the transmission's longer slab r²SCAN leaves a force of 0.11 eV/Å on a relaxed atom.", "r²SCAN": -0.2, "PBEsol": -0.18, "LAK": -0.22}, {"member": "Mg in place of Al", "note": "The clean boundary has 2.39 fΩ m² in r²SCAN. In r²SCAN and PBEsol and LAK this cell or the clean one lacks the second, refined self-consistent run, so their difference is less sure. In the transmission's longer slab r²SCAN leaves a force of 0.11 eV/Å on a relaxed atom.", "r²SCAN": 0.04, "PBEsol": 0.03, "LAK": 0.04}, {"member": "Mg in place of Ru", "note": "The clean boundary has 2.39 fΩ m² in r²SCAN. In r²SCAN and PBEsol and LAK this cell or the clean one lacks the second, refined self-consistent run, so their difference is less sure. In the transmission's longer slab r²SCAN leaves a force of 0.11 eV/Å on a relaxed atom.", "r²SCAN": -0.17, "PBEsol": -0.15, "LAK": -0.19}, {"member": "Mn in place of Al", "r²SCAN": 0.05, "PBEsol": -0.01, "LDA": -0.02}, {"member": "Mn in place of Ru", "r²SCAN": -0.15, "PBEsol": -0.13, "LDA": -0.14}, {"member": "Mo in place of Al", "note": "The clean boundary has 2.39 fΩ m² in r²SCAN. In r²SCAN the guest hardly binds to this boundary, if at all, so it wouldn't gather there. Its site lies 3.3 Å from the plane, inside a grain. In r²SCAN and PBEsol and LAK this cell or the clean one lacks the second, refined self-consistent run, so their difference is less sure. In the transmission's longer slab r²SCAN leaves a force of 0.12 eV/Å on a relaxed atom.", "r²SCAN": 0.03, "PBEsol": 0.04, "LAK": 0.03}, {"member": "Mo in place of Ru", "note": "The clean boundary has 2.39 fΩ m² in r²SCAN. In r²SCAN and PBEsol and LAK this cell or the clean one lacks the second, refined self-consistent run, so their difference is less sure. In the transmission's longer slab r²SCAN leaves a force of 0.12 eV/Å on a relaxed atom.", "r²SCAN": 0.06, "PBEsol": 0.0, "LAK": 0.14}, {"member": "N as an interstitial", "note": "The clean boundary has 2.38 fΩ m² in r²SCAN. In the transmission's longer slab r²SCAN leaves a force of 0.11 eV/Å on a relaxed atom.", "r²SCAN": 0.24, "PBEsol": 0.19, "LAK": 0.3}, {"member": "Ni in place of Al", "r²SCAN": 0.08, "PBEsol": 0.03, "LDA": 0.03}, {"member": "Ni in place of Ru", "note": "The clean boundary has 2.39 fΩ m² in r²SCAN. In r²SCAN the guest hardly binds to this boundary, if at all, so it wouldn't gather there. Its site lies 3.3 Å from the plane, inside a grain. In r²SCAN and PBEsol and LAK this cell or the clean one lacks the second, refined self-consistent run, so their difference is less sure. In the transmission's longer slab r²SCAN leaves a force of 0.11 eV/Å on a relaxed atom.", "r²SCAN": 0.19, "PBEsol": 0.19, "LAK": 0.19}, {"member": "O as an interstitial", "note": "The clean boundary has 2.38 fΩ m² in r²SCAN. In the transmission's longer slab r²SCAN leaves a force of 0.12 eV/Å on a relaxed atom.", "r²SCAN": 0.31, "PBEsol": 0.24, "LAK": 0.4}, {"member": "P in place of Al", "note": "The clean boundary has 2.39 fΩ m² in r²SCAN. In r²SCAN and PBEsol and LAK this cell or the clean one lacks the second, refined self-consistent run, so their difference is less sure. In the transmission's longer slab r²SCAN leaves a force of 0.11 eV/Å on a relaxed atom.", "r²SCAN": 0.08, "PBEsol": 0.09, "LAK": 0.07}, {"member": "P in place of Ru", "note": "The clean boundary has 2.39 fΩ m² in r²SCAN. In r²SCAN and PBEsol and LAK this cell or the clean one lacks the second, refined self-consistent run, so their difference is less sure. In the transmission's longer slab r²SCAN leaves a force of 0.12 eV/Å on a relaxed atom.", "r²SCAN": -0.03, "PBEsol": -0.04, "LAK": 0.0}, {"member": "Ru in place of Al", "note": "The clean boundary has 2.39 fΩ m² in r²SCAN. In r²SCAN and PBEsol and LAK this cell or the clean one lacks the second, refined self-consistent run, so their difference is less sure. In the transmission's longer slab r²SCAN leaves a force of 0.11 eV/Å on a relaxed atom.", "r²SCAN": -0.03, "PBEsol": -0.06, "LAK": -0.01}, {"member": "S in place of Al", "note": "The clean boundary has 2.39 fΩ m² in r²SCAN. In r²SCAN and PBEsol and LAK this cell or the clean one lacks the second, refined self-consistent run, so their difference is less sure. In the transmission's longer slab r²SCAN leaves a force of 0.11 eV/Å on a relaxed atom.", "r²SCAN": 0.0, "PBEsol": 0.01, "LAK": 0.0}, {"member": "S in place of Ru", "note": "The clean boundary has 2.39 fΩ m² in r²SCAN. In r²SCAN and PBEsol and LAK this cell or the clean one lacks the second, refined self-consistent run, so their difference is less sure. In the transmission's longer slab r²SCAN leaves a force of 0.11 eV/Å on a relaxed atom.", "r²SCAN": -0.25, "PBEsol": -0.25, "LAK": -0.25}, {"member": "Si in place of Al", "note": "The clean boundary has 2.39 fΩ m² in r²SCAN. In r²SCAN and PBEsol and LAK this cell or the clean one lacks the second, refined self-consistent run, so their difference is less sure. In the transmission's longer slab r²SCAN leaves a force of 0.11 eV/Å on a relaxed atom.", "r²SCAN": 0.08, "PBEsol": 0.07, "LAK": 0.07}, {"member": "Si in place of Ru", "note": "The clean boundary has 2.39 fΩ m² in r²SCAN. In r²SCAN and PBEsol and LAK this cell or the clean one lacks the second, refined self-consistent run, so their difference is less sure. In the transmission's longer slab r²SCAN leaves a force of 0.11 eV/Å on a relaxed atom.", "r²SCAN": -0.06, "PBEsol": -0.05, "LAK": -0.04}, {"member": "Sn in place of Al", "note": "The clean boundary has 2.39 fΩ m² in r²SCAN. In r²SCAN and PBEsol and LAK this cell or the clean one lacks the second, refined self-consistent run, so their difference is less sure. In the transmission's longer slab r²SCAN leaves a force of 0.11 eV/Å on a relaxed atom.", "r²SCAN": 0.08, "PBEsol": 0.08, "LAK": 0.08}, {"member": "Sn in place of Ru", "note": "The clean boundary has 2.39 fΩ m² in r²SCAN. In r²SCAN and PBEsol and LAK this cell or the clean one lacks the second, refined self-consistent run, so their difference is less sure. In the transmission's longer slab r²SCAN leaves a force of 0.11 eV/Å on a relaxed atom.", "r²SCAN": 0.0, "PBEsol": -0.02, "LAK": 0.03}, {"member": "Ta in place of Al", "note": "The clean boundary has 2.39 fΩ m² in r²SCAN. In r²SCAN the guest hardly binds to this boundary, if at all, so it wouldn't gather there. Its site lies 3.3 Å from the plane, inside a grain. In r²SCAN and PBEsol and LAK this cell or the clean one lacks the second, refined self-consistent run, so their difference is less sure. In the transmission's longer slab r²SCAN leaves a force of 0.12 eV/Å on a relaxed atom.", "r²SCAN": 0.03, "PBEsol": 0.04, "LAK": 0.02}, {"member": "Ta in place of Ru", "note": "The clean boundary has 2.39 fΩ m² in r²SCAN. In r²SCAN and PBEsol and LAK this cell or the clean one lacks the second, refined self-consistent run, so their difference is less sure. In the transmission's longer slab r²SCAN leaves a force of 0.12 eV/Å on a relaxed atom.", "r²SCAN": 0.09, "PBEsol": 0.08, "LAK": 0.1}, {"member": "Ti in place of Al", "note": "The clean boundary has 2.39 fΩ m² in r²SCAN. In r²SCAN the guest hardly binds to this boundary, if at all, so it wouldn't gather there. Its site lies 3.3 Å from the plane, inside a grain. In r²SCAN and PBEsol and LAK this cell or the clean one lacks the second, refined self-consistent run, so their difference is less sure. In the transmission's longer slab r²SCAN leaves a force of 0.12 eV/Å on a relaxed atom.", "r²SCAN": 0.03, "PBEsol": 0.03, "LAK": 0.02}, {"member": "Ti in place of Ru", "note": "The clean boundary has 2.39 fΩ m² in r²SCAN. In r²SCAN and PBEsol and LAK this cell or the clean one lacks the second, refined self-consistent run, so their difference is less sure. In the transmission's longer slab r²SCAN leaves a force of 0.12 eV/Å on a relaxed atom.", "r²SCAN": 0.01, "PBEsol": 0.01, "LAK": 0.01}, {"member": "W in place of Al", "note": "The clean boundary has 2.39 fΩ m² in r²SCAN. In r²SCAN the guest hardly binds to this boundary, if at all, so it wouldn't gather there. Its site lies 3.3 Å from the plane, inside a grain. In r²SCAN and PBEsol and LAK this cell or the clean one lacks the second, refined self-consistent run, so their difference is less sure. In the transmission's longer slab r²SCAN leaves a force of 0.11 eV/Å on a relaxed atom.", "r²SCAN": 0.03, "PBEsol": 0.04, "LAK": 0.03}, {"member": "W in place of Ru", "note": "The clean boundary has 2.39 fΩ m² in r²SCAN. In r²SCAN and PBEsol and LAK this cell or the clean one lacks the second, refined self-consistent run, so their difference is less sure. In the transmission's longer slab r²SCAN leaves a force of 0.12 eV/Å on a relaxed atom.", "r²SCAN": 0.04, "PBEsol": -0.01, "LAK": 0.11}, {"member": "Zn in place of Al", "note": "The clean boundary has 2.39 fΩ m² in r²SCAN. In r²SCAN and PBEsol and LAK this cell or the clean one lacks the second, refined self-consistent run, so their difference is less sure. In the transmission's longer slab r²SCAN leaves a force of 0.12 eV/Å on a relaxed atom.", "r²SCAN": 0.05, "PBEsol": 0.03, "LAK": 0.06}, {"member": "Zn in place of Ru", "note": "The clean boundary has 2.39 fΩ m² in r²SCAN. In r²SCAN and PBEsol and LAK this cell or the clean one lacks the second, refined self-consistent run, so their difference is less sure. In the transmission's longer slab r²SCAN leaves a force of 0.11 eV/Å on a relaxed atom.", "r²SCAN": -0.21, "PBEsol": -0.2, "LAK": -0.23}], "agreement": {"margin": 0.072, "PBEsol against r²SCAN": {"on_each_member's_sign": {"agree": 18, "disagree": 0, "too_close_to_tell": 22}, "on_each_pair's_order": {"agree": 463, "disagree": 0, "too_close_to_tell": 317}, "mean_difference": -0.013, "mean_absolute_difference_as_percent_of_the_mean_size": 21.1, "mean_absolute_difference_in_changes_between_members_as_percent_of_their_mean_size": 21.4}, "LAK against r²SCAN": {"on_each_member's_sign": {"agree": 17, "disagree": 0, "too_close_to_tell": 18}, "on_each_pair's_order": {"agree": 358, "disagree": 0, "too_close_to_tell": 237}, "mean_difference": 0.0126, "mean_absolute_difference_as_percent_of_the_mean_size": 17.5, "mean_absolute_difference_in_changes_between_members_as_percent_of_their_mean_size": 18.3}, "LDA against r²SCAN": {"on_each_member's_sign": {"agree": 2, "disagree": 0, "too_close_to_tell": 3}, "on_each_pair's_order": {"agree": 6, "disagree": 0, "too_close_to_tell": 4}, "mean_difference": -0.048, "mean_absolute_difference_as_percent_of_the_mean_size": 47.6, "mean_absolute_difference_in_changes_between_members_as_percent_of_their_mean_size": 45.2}}}, {"quantity": "the added specific resistance at 3.55 guests per nm², in fΩ m²", "methods_and_checks": [{"for": ["Ag in place of Al", "Ag in place of Ru", "Al in place of Ru", "B as an interstitial", "C as an interstitial", "Cl in place of Al", "Cl in place of Ru", "Cu in place of Al", "Cu in place of Ru", "F as an interstitial", "H as an interstitial", "Mg in place of Al", "Mg in place of Ru", "Mo in place of Al", "Mo in place of Ru", "N as an interstitial", "Ni in place of Ru", "O as an interstitial", "P in place of Al", "P in place of Ru", "Ru in place of Al", "S in place of Al", "S in place of Ru", "Si in place of Al", "Si in place of Ru", "Sn in place of Al", "Sn in place of Ru", "Ta in place of Al", "Ta in place of Ru", "Ti in place of Al", "Ti in place of Ru", "W in place of Al", "W in place of Ru", "Zn in place of Al", "Zn in place of Ru"], "about": "Landauer transmission from plane-wave DFT, in r²SCAN, PBEsol and LAK (the meta-GGA of Lebeda, Aschebrock and Kümmel), across one flat, ordered boundary that r²SCAN relaxed from potentials' proposals. The resistance leaves out the perfect crystals' ballistic one. We found no usable measurement of what a known amount of an impurity adds to a boundary's resistance. On elemental metals' clean boundaries this method missed its lab check, as in earlier studies, since real polycrystals resisted up to several times as much. The guests are an ordered array, relaxed from the lowest site that a dilute search found."}, {"for": ["Co in place of Al", "Co in place of Ru", "Mn in place of Al", "Mn in place of Ru", "Ni in place of Al"], "about": "The resistance leaves out the perfect crystals' ballistic one. We found no usable measurement of what a known amount of an impurity adds to a boundary's resistance. On elemental metals' clean boundaries this method missed its lab check, as in earlier studies, since real polycrystals resisted up to several times as much. The guests are an ordered array, relaxed from the lowest site that a dilute search found."}], "members": [{"member": "Ag in place of Al", "note": "The clean boundary has 2.39 fΩ m² in r²SCAN. The methods differ by more than twofold on what the guest adds, so its size is unsettled. In r²SCAN and PBEsol and LAK this cell or the clean one lacks the second, refined self-consistent run, so their difference is less sure. In the transmission's longer slab r²SCAN leaves a force of 0.12 eV/Å on a relaxed atom.", "r²SCAN": 0.19, "PBEsol": 0.13, "LAK": 0.3}, {"member": "Ag in place of Ru", "note": "The clean boundary has 2.39 fΩ m² in r²SCAN. In r²SCAN the guest hardly binds to this boundary, if at all, so it wouldn't gather there. Its site lies 0.4 Å from the plane. In r²SCAN and PBEsol and LAK this cell or the clean one lacks the second, refined self-consistent run, so their difference is less sure. In the transmission's longer slab r²SCAN leaves a force of 0.11 eV/Å on a relaxed atom.", "r²SCAN": -0.2, "PBEsol": -0.19, "LAK": -0.18}, {"member": "Al in place of Ru", "note": "The clean boundary has 2.39 fΩ m² in r²SCAN. In r²SCAN and PBEsol and LAK this cell or the clean one lacks the second, refined self-consistent run, so their difference is less sure. In the transmission's longer slab r²SCAN leaves a force of 0.11 eV/Å on a relaxed atom.", "r²SCAN": -0.09, "PBEsol": -0.07, "LAK": -0.11}, {"member": "B as an interstitial", "note": "The clean boundary has 2.39 fΩ m² in r²SCAN. The values here are those of the lone guest's site. From its start at the searched site the grains slid by 0.7 Å, and neighbours' distances changed by up to 0.3 Å. So the boundary has changed its form, and the added resistance includes that. In r²SCAN and PBEsol and LAK this cell or the clean one lacks the second, refined self-consistent run, so their difference is less sure. In the transmission's longer slab r²SCAN leaves a force of 0.10 eV/Å on a relaxed atom.", "r²SCAN": -0.33, "PBEsol": -0.35, "LAK": -0.27}, {"member": "C as an interstitial", "note": "The clean boundary has 2.39 fΩ m² in r²SCAN. From its start at the searched site the grains slid by 0.8 Å, and neighbours' distances changed by up to 0.5 Å. So the boundary has changed its form, and the added resistance includes that. In r²SCAN and PBEsol and LAK this cell or the clean one lacks the second, refined self-consistent run, so their difference is less sure. In the transmission's longer slab r²SCAN leaves a force of 0.11 eV/Å on a relaxed atom.", "r²SCAN": -0.32, "PBEsol": -0.34, "LAK": -0.26}, {"member": "Cl in place of Al", "note": "The clean boundary has 2.38 fΩ m² in r²SCAN. The methods differ by more than twofold on what the guest adds, so its size is unsettled. In the transmission's longer slab r²SCAN leaves a force of 0.11 eV/Å on a relaxed atom.", "r²SCAN": 0.13, "PBEsol": 0.04, "LAK": 0.23}, {"member": "Cl in place of Ru", "note": "The clean boundary has 2.38 fΩ m² in r²SCAN. In the transmission's longer slab r²SCAN leaves a force of 0.11 eV/Å on a relaxed atom.", "r²SCAN": 0.05, "PBEsol": 0.0, "LAK": 0.12}, {"member": "Co in place of Al", "r²SCAN": 0.22, "PBEsol": 0.12, "LDA": 0.07}, {"member": "Co in place of Ru", "r²SCAN": -0.3, "PBEsol": -0.17, "LDA": -0.19}, {"member": "Cu in place of Al", "note": "The clean boundary has 2.39 fΩ m² in r²SCAN. In r²SCAN and PBEsol and LAK this cell or the clean one lacks the second, refined self-consistent run, so their difference is less sure. In the transmission's longer slab r²SCAN leaves a force of 0.11 eV/Å on a relaxed atom.", "r²SCAN": 0.25, "PBEsol": 0.17, "LAK": 0.33}, {"member": "Cu in place of Ru", "note": "The clean boundary has 2.39 fΩ m² in r²SCAN. In r²SCAN the guest hardly binds to this boundary, if at all, so it wouldn't gather there. Its site lies 0.3 Å from the plane. The methods disagree on whether this site attracts the guest. It was chosen in r²SCAN, and the other methods may bind the guest at another site. In r²SCAN and PBEsol and LAK this cell or the clean one lacks the second, refined self-consistent run, so their difference is less sure. In the transmission's longer slab r²SCAN leaves a force of 0.11 eV/Å on a relaxed atom.", "r²SCAN": -0.27, "PBEsol": -0.23, "LAK": -0.25}, {"member": "F as an interstitial", "note": "The clean boundary has 2.39 fΩ m² in r²SCAN. In r²SCAN and PBEsol and LAK this cell or the clean one lacks the second, refined self-consistent run, so their difference is less sure. In the transmission's longer slab r²SCAN leaves a force of 0.11 eV/Å on a relaxed atom.", "r²SCAN": -0.27, "PBEsol": -0.23, "LAK": -0.24}, {"member": "H as an interstitial", "note": "The clean boundary has 2.38 fΩ m² in r²SCAN. In the transmission's longer slab r²SCAN leaves a force of 0.11 eV/Å on a relaxed atom.", "r²SCAN": -0.27, "PBEsol": -0.28, "LAK": -0.23}, {"member": "Mg in place of Al", "note": "The clean boundary has 2.39 fΩ m² in r²SCAN. In r²SCAN and PBEsol and LAK this cell or the clean one lacks the second, refined self-consistent run, so their difference is less sure. In the transmission's longer slab r²SCAN leaves a force of 0.12 eV/Å on a relaxed atom.", "r²SCAN": 0.08, "PBEsol": 0.06, "LAK": 0.1}, {"member": "Mg in place of Ru", "note": "The clean boundary has 2.39 fΩ m² in r²SCAN. In r²SCAN and PBEsol and LAK this cell or the clean one lacks the second, refined self-consistent run, so their difference is less sure. In the transmission's longer slab r²SCAN leaves a force of 0.11 eV/Å on a relaxed atom.", "r²SCAN": -0.23, "PBEsol": -0.21, "LAK": -0.25}, {"member": "Mn in place of Al", "r²SCAN": 0.1, "PBEsol": 0.0, "LDA": -0.02}, {"member": "Mn in place of Ru", "r²SCAN": -0.06, "PBEsol": -0.04, "LDA": -0.04}, {"member": "Mo in place of Al", "note": "The clean boundary has 2.39 fΩ m² in r²SCAN. In r²SCAN the guest hardly binds to this boundary, if at all, so it wouldn't gather there. Its site lies 3.3 Å from the plane, inside a grain. In r²SCAN and PBEsol and LAK this cell or the clean one lacks the second, refined self-consistent run, so their difference is less sure. In the transmission's longer slab r²SCAN leaves a force of 0.11 eV/Å on a relaxed atom.", "r²SCAN": 0.15, "PBEsol": 0.18, "LAK": 0.13}, {"member": "Mo in place of Ru", "note": "The clean boundary has 2.39 fΩ m² in r²SCAN. In r²SCAN and PBEsol and LAK this cell or the clean one lacks the second, refined self-consistent run, so their difference is less sure. In the transmission's longer slab r²SCAN leaves a force of 0.11 eV/Å on a relaxed atom.", "r²SCAN": 0.47, "PBEsol": 0.42, "LAK": 0.52}, {"member": "N as an interstitial", "note": "The clean boundary has 2.38 fΩ m² in r²SCAN. In the transmission's longer slab r²SCAN leaves a force of 0.11 eV/Å on a relaxed atom.", "r²SCAN": 0.71, "PBEsol": 0.5, "LAK": 0.95}, {"member": "Ni in place of Al", "r²SCAN": 0.15, "PBEsol": 0.08, "LDA": 0.08}, {"member": "Ni in place of Ru", "note": "The clean boundary has 2.39 fΩ m² in r²SCAN. In r²SCAN the guest hardly binds to this boundary, if at all, so it wouldn't gather there. Its site lies 3.3 Å from the plane, inside a grain. In r²SCAN and PBEsol and LAK this cell or the clean one lacks the second, refined self-consistent run, so their difference is less sure. In the transmission's longer slab r²SCAN leaves a force of 0.11 eV/Å on a relaxed atom.", "r²SCAN": 0.08, "PBEsol": 0.09, "LAK": 0.08}, {"member": "O as an interstitial", "note": "The clean boundary has 2.38 fΩ m² in r²SCAN. In the transmission's longer slab r²SCAN leaves a force of 0.12 eV/Å on a relaxed atom.", "r²SCAN": 0.58, "PBEsol": 0.41, "LAK": 0.76}, {"member": "P in place of Al", "note": "The clean boundary has 2.39 fΩ m² in r²SCAN. In r²SCAN and PBEsol and LAK this cell or the clean one lacks the second, refined self-consistent run, so their difference is less sure. In the transmission's longer slab r²SCAN leaves a force of 0.11 eV/Å on a relaxed atom.", "r²SCAN": 0.25, "PBEsol": 0.26, "LAK": 0.27}, {"member": "P in place of Ru", "note": "The clean boundary has 2.39 fΩ m² in r²SCAN. From its start at the searched site the grains slid by 0.7 Å, and neighbours' distances changed by up to 0.4 Å. So the boundary has changed its form, and the added resistance includes that. In r²SCAN and PBEsol and LAK this cell or the clean one lacks the second, refined self-consistent run, so their difference is less sure. In the transmission's longer slab r²SCAN leaves a force of 0.11 eV/Å on a relaxed atom.", "r²SCAN": -0.12, "PBEsol": -0.08, "LAK": -0.15}, {"member": "Ru in place of Al", "note": "The clean boundary has 2.39 fΩ m² in r²SCAN. In r²SCAN and PBEsol and LAK this cell or the clean one lacks the second, refined self-consistent run, so their difference is less sure. In the transmission's longer slab r²SCAN leaves a force of 0.11 eV/Å on a relaxed atom.", "r²SCAN": 0.15, "PBEsol": 0.14, "LAK": 0.15}, {"member": "S in place of Al", "note": "The clean boundary has 2.39 fΩ m² in r²SCAN. In r²SCAN and PBEsol and LAK this cell or the clean one lacks the second, refined self-consistent run, so their difference is less sure. In the transmission's longer slab r²SCAN leaves a force of 0.11 eV/Å on a relaxed atom.", "r²SCAN": 0.13, "PBEsol": 0.08, "LAK": 0.17}, {"member": "S in place of Ru", "note": "The clean boundary has 2.39 fΩ m² in r²SCAN. From its start at the searched site the grains slid by 0.8 Å, and neighbours' distances changed by up to 0.5 Å. So the boundary has changed its form, and the added resistance includes that. In r²SCAN and PBEsol and LAK this cell or the clean one lacks the second, refined self-consistent run, so their difference is less sure. In the transmission's longer slab r²SCAN leaves a force of 0.11 eV/Å on a relaxed atom.", "r²SCAN": 0.04, "PBEsol": 0.08, "LAK": 0.02}, {"member": "Si in place of Al", "note": "The clean boundary has 2.39 fΩ m² in r²SCAN. In r²SCAN and PBEsol and LAK this cell or the clean one lacks the second, refined self-consistent run, so their difference is less sure. In the transmission's longer slab r²SCAN leaves a force of 0.11 eV/Å on a relaxed atom.", "r²SCAN": 0.21, "PBEsol": 0.2, "LAK": 0.2}, {"member": "Si in place of Ru", "note": "The clean boundary has 2.39 fΩ m² in r²SCAN. In r²SCAN and PBEsol and LAK this cell or the clean one lacks the second, refined self-consistent run, so their difference is less sure. In the transmission's longer slab r²SCAN leaves a force of 0.11 eV/Å on a relaxed atom.", "r²SCAN": -0.08, "PBEsol": -0.06, "LAK": -0.07}, {"member": "Sn in place of Al", "note": "The clean boundary has 2.39 fΩ m² in r²SCAN. In r²SCAN and PBEsol and LAK this cell or the clean one lacks the second, refined self-consistent run, so their difference is less sure. In the transmission's longer slab r²SCAN leaves a force of 0.11 eV/Å on a relaxed atom.", "r²SCAN": 0.06, "PBEsol": 0.09, "LAK": 0.02}, {"member": "Sn in place of Ru", "note": "The clean boundary has 2.39 fΩ m² in r²SCAN. In r²SCAN and PBEsol and LAK this cell or the clean one lacks the second, refined self-consistent run, so their difference is less sure. In the transmission's longer slab r²SCAN leaves a force of 0.11 eV/Å on a relaxed atom.", "r²SCAN": 0.13, "PBEsol": 0.13, "LAK": 0.14}, {"member": "Ta in place of Al", "note": "The clean boundary has 2.39 fΩ m² in r²SCAN. In r²SCAN the guest hardly binds to this boundary, if at all, so it wouldn't gather there. Its site lies 3.3 Å from the plane, inside a grain. In r²SCAN and PBEsol and LAK this cell or the clean one lacks the second, refined self-consistent run, so their difference is less sure. In the transmission's longer slab r²SCAN leaves a force of 0.12 eV/Å on a relaxed atom.", "r²SCAN": 0.12, "PBEsol": 0.15, "LAK": 0.11}, {"member": "Ta in place of Ru", "note": "The clean boundary has 2.39 fΩ m² in r²SCAN. In r²SCAN and PBEsol and LAK this cell or the clean one lacks the second, refined self-consistent run, so their difference is less sure. In the transmission's longer slab r²SCAN leaves a force of 0.11 eV/Å on a relaxed atom.", "r²SCAN": 0.57, "PBEsol": 0.59, "LAK": 0.63}, {"member": "Ti in place of Al", "note": "The clean boundary has 2.39 fΩ m² in r²SCAN. In r²SCAN the guest hardly binds to this boundary, if at all, so it wouldn't gather there. Its site lies 3.3 Å from the plane, inside a grain. In r²SCAN and PBEsol and LAK this cell or the clean one lacks the second, refined self-consistent run, so their difference is less sure. In the transmission's longer slab r²SCAN leaves a force of 0.12 eV/Å on a relaxed atom.", "r²SCAN": 0.13, "PBEsol": 0.11, "LAK": 0.14}, {"member": "Ti in place of Ru", "note": "The clean boundary has 2.39 fΩ m² in r²SCAN. In r²SCAN and PBEsol and LAK this cell or the clean one lacks the second, refined self-consistent run, so their difference is less sure. In the transmission's longer slab r²SCAN leaves a force of 0.11 eV/Å on a relaxed atom.", "r²SCAN": 0.3, "PBEsol": 0.33, "LAK": 0.32}, {"member": "W in place of Al", "note": "The clean boundary has 2.39 fΩ m² in r²SCAN. In r²SCAN the guest hardly binds to this boundary, if at all, so it wouldn't gather there. Its site lies 3.3 Å from the plane, inside a grain. In r²SCAN and PBEsol and LAK this cell or the clean one lacks the second, refined self-consistent run, so their difference is less sure. In the transmission's longer slab r²SCAN leaves a force of 0.11 eV/Å on a relaxed atom.", "r²SCAN": 0.18, "PBEsol": 0.22, "LAK": 0.16}, {"member": "W in place of Ru", "note": "The clean boundary has 2.39 fΩ m² in r²SCAN. In r²SCAN and PBEsol and LAK this cell or the clean one lacks the second, refined self-consistent run, so their difference is less sure. In the transmission's longer slab r²SCAN leaves a force of 0.11 eV/Å on a relaxed atom.", "r²SCAN": 1.08, "PBEsol": 1.0, "LAK": 1.2}, {"member": "Zn in place of Al", "note": "The clean boundary has 2.39 fΩ m² in r²SCAN. In r²SCAN and PBEsol and LAK this cell or the clean one lacks the second, refined self-consistent run, so their difference is less sure. In the transmission's longer slab r²SCAN leaves a force of 0.11 eV/Å on a relaxed atom.", "r²SCAN": 0.16, "PBEsol": 0.1, "LAK": 0.23}, {"member": "Zn in place of Ru", "note": "The clean boundary has 2.39 fΩ m² in r²SCAN. In r²SCAN and PBEsol and LAK this cell or the clean one lacks the second, refined self-consistent run, so their difference is less sure. In the transmission's longer slab r²SCAN leaves a force of 0.11 eV/Å on a relaxed atom.", "r²SCAN": -0.18, "PBEsol": -0.15, "LAK": -0.21}], "agreement": {"margin": 0.072, "PBEsol against r²SCAN": {"on_each_member's_sign": {"agree": 31, "disagree": 0, "too_close_to_tell": 9}, "on_each_pair's_order": {"agree": 578, "disagree": 1, "too_close_to_tell": 201}, "mean_difference": -0.0167, "mean_absolute_difference_as_percent_of_the_mean_size": 20.1, "mean_absolute_difference_in_changes_between_members_as_percent_of_their_mean_size": 21.3}, "LAK against r²SCAN": {"on_each_member's_sign": {"agree": 31, "disagree": 0, "too_close_to_tell": 4}, "on_each_pair's_order": {"agree": 459, "disagree": 0, "too_close_to_tell": 136}, "mean_difference": 0.0349, "mean_absolute_difference_as_percent_of_the_mean_size": 19.4, "mean_absolute_difference_in_changes_between_members_as_percent_of_their_mean_size": 19.3}, "LDA against r²SCAN": {"on_each_member's_sign": {"agree": 2, "disagree": 0, "too_close_to_tell": 3}, "on_each_pair's_order": {"agree": 7, "disagree": 0, "too_close_to_tell": 3}, "mean_difference": -0.042, "mean_absolute_difference_as_percent_of_the_mean_size": 56.6, "mean_absolute_difference_in_changes_between_members_as_percent_of_their_mean_size": 52.8}}}]}